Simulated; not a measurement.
{"formula": "BaZnS2", "space_group": "Pnma", "property": "phonon spectrum", "method": {"name": "harmonic phonons by finite displacements in r²SCAN+rVV10", "program": "The DFT code for the forces and phonopy 4.13 for the interpolation, with our own scripts for the force constants and sums", "known_error": "In our tests of r²SCAN on insulators without moments, the highest optical frequency at Γ, without any longitudinal shift, was typically 1.3% from the measured one (91 crystals) and the entropy at 298 K 1.2% (62), with nine in ten within about 6 and 4%, but one soft polar mode was 30% too low."}, "notes": ["The force constants are from frozen waves at 8 distinct wavevectors, on a superlattice that is at least 8 Å across.", "The LO–TO splitting is from Born charges and ε∞ found by perturbation theory with r²SCAN.", "The optical frequencies at Γ are without the shift of the longitudinal modes.", "On a superlattice under 10 Å across the displacements may be off by 5% or more, since it has few of the long waves on which they rest.", "The sums over the modes are given whether or not the crystal survives to each temperature, and leave out anharmonicity and thermal expansion.", "An instability between the calculated wavevectors could be missed, as could a weak one to a uniform strain.", "The Debye temperature is that of a Debye spectrum with the same mean frequency, and can lie far from the usual one, which rests on the sound waves.", "The dispersion's lines are in the reciprocal axes of the conventional cell, and run from Γ up to the wave that doubles the primitive cell. A point with * is interpolated, which is least sure for the lowest branches, and can make a real mode imaginary. At ζ = 0 the longitudinal modes have their shift for that direction. On a superlattice under 10 Å across, a low mode with * can be off by half or more, as one was in our test of HfVGe.", "Wavevectors q are in the reciprocal axes of the conventional cell.", "The remaining notes are on the crystal's structure and ground state.", "The gap in r²SCAN+rVV10 is typically 20 to 30% too narrow, by our tests."], "structure": {"cell": {"a": 7.008, "b": 4.023, "c": 13.862}, "sites": [["Ba", "4c", 0.2316, 0.25, 0.1272], ["Zn", "4c", 0.2569, 0.25, 0.8617], ["S", "4c", 0.0125, 0.25, 0.7454], ["S", "4c", 0.2553, 0.25, 0.4494]], "relaxed_in": "r²SCAN+rVV10", "starting_structure": "a calculated one from the Open Quantum Materials Database"}, "values": {"has_imaginary_modes": false, "highest_frequency_cm-1": 388, "optical_frequencies_at_gamma_cm-1": [17, 29, 54, 55, 67, 72, 72, 76, 77, 79, 79, 88, 90, 96, 96, 100, 100, 102, 116, 122, 126, 145, 145, 163, 165, 165, 172, 172, 174, 180, 180, 212, 238, 260, 266, 273, 273, 274, 279, 280, 292, 295, 298, 380, 385], "highest_longitudinal_frequency_at_gamma_cm-1": 388, "frequencies_at_zone_boundary_cm-1": {"q = (0, 0, 1/2)": [15, 15, 38, 38, 41, 41, 55, 55, 66, 66, 76, 76, 79, 79, 89, 89, 91, 91, 97, 97, 122, 122, 125, 125, 145, 145, 165, 165, 167, 167, 173, 173, 180, 180, 244, 244, 271, 271, 273, 273, 279, 279, 293, 293, 297, 297, 387, 387], "q = (1/2, 0, 1/2)": [33, 33, 50, 50, 57, 57, 60, 60, 75, 75, 84, 84, 84, 84, 86, 86, 90, 90, 98, 98, 135, 135, 138, 138, 156, 156, 156, 156, 156, 156, 158, 158, 213, 213, 216, 216, 262, 262, 265, 265, 276, 276, 277, 277, 359, 359, 360, 360], "q = (1/2, 0, 0)": [41, 41, 51, 51, 54, 54, 64, 64, 65, 65, 79, 79, 82, 82, 88, 88, 93, 93, 109, 109, 130, 130, 140, 140, 150, 150, 156, 156, 156, 156, 163, 163, 212, 212, 217, 217, 260, 260, 267, 267, 276, 276, 277, 277, 357, 357, 363, 363], "q = (0, 1/2, 1/2)": [45, 45, 63, 63, 71, 71, 81, 81, 83, 83, 91, 91, 103, 103, 106, 106, 108, 108, 120, 120, 137, 137, 160, 160, 166, 166, 167, 167, 176, 176, 185, 185, 199, 199, 205, 205, 254, 254, 257, 257, 291, 291, 302, 302, 319, 319, 369, 369], "q = (0, 1/2, 0)": [45, 45, 62, 62, 72, 72, 82, 82, 82, 82, 91, 91, 101, 101, 108, 108, 108, 108, 115, 115, 141, 141, 161, 161, 165, 165, 166, 166, 176, 176, 185, 185, 202, 202, 203, 203, 254, 254, 257, 257, 291, 291, 302, 302, 319, 319, 369, 369], "q = (1/2, 1/2, 0)": [52, 52, 52, 52, 80, 80, 80, 80, 99, 99, 99, 99, 103, 103, 103, 103, 109, 109, 109, 109, 150, 150, 150, 150, 164, 164, 164, 164, 194, 194, 194, 194, 194, 194, 194, 194, 256, 256, 256, 256, 302, 302, 302, 302, 346, 346, 346, 346], "q = (1/2, 1/2, 1/2)": [52, 52, 52, 52, 80, 80, 80, 80, 99, 99, 99, 99, 105, 105, 105, 105, 108, 108, 108, 108, 150, 150, 150, 150, 163, 163, 163, 163, 193, 193, 193, 193, 195, 195, 195, 195, 256, 256, 256, 256, 302, 302, 302, 302, 346, 346, 346, 346]}, "dispersion_cm-1": {"(ζ, 0, 0)": {"ζ = 0": [0, 0, 0, 17, 54, 55, 57, 67, 72, 72, 76, 77, 79, 79, 88, 90, 96, 96, 100, 100, 116, 120, 122, 126, 145, 145, 163, 165, 165, 172, 173, 174, 180, 210, 212, 238, 260, 266, 273, 273, 274, 279, 280, 294, 295, 341, 380, 385], "ζ = 1/4*": [21, 29, 33, 45, 56, 57, 62, 66, 69, 70, 73, 75, 80, 82, 89, 91, 93, 94, 105, 106, 117, 124, 129, 134, 149, 149, 157, 163, 163, 164, 168, 170, 193, 212, 212, 233, 259, 264, 269, 274, 274, 277, 278, 279, 325, 348, 375, 377], "ζ = 1/2": [41, 41, 51, 51, 54, 54, 64, 64, 65, 65, 79, 79, 82, 82, 88, 88, 93, 93, 109, 109, 130, 130, 140, 140, 150, 150, 156, 156, 156, 156, 163, 163, 212, 212, 217, 217, 260, 260, 267, 267, 276, 276, 277, 277, 357, 357, 363, 363]}, "(0, ζ, 0)": {"ζ = 0": [0, 0, 0, 17, 29, 54, 55, 67, 72, 72, 76, 77, 79, 79, 88, 90, 96, 96, 100, 100, 102, 116, 122, 126, 145, 145, 163, 165, 172, 173, 174, 180, 180, 194, 212, 238, 260, 266, 273, 274, 279, 280, 292, 295, 298, 336, 380, 385], "ζ = 1/4*": [43, 45, 60, 60, 62, 63, 66, 66, 71, 77, 82, 94, 98, 99, 99, 104, 107, 109, 114, 118, 121, 128, 130, 134, 161, 162, 166, 167, 169, 171, 177, 178, 186, 201, 208, 219, 252, 252, 261, 267, 292, 292, 293, 300, 302, 331, 374, 377], "ζ = 1/2": [45, 45, 62, 62, 72, 72, 82, 82, 82, 82, 91, 91, 101, 101, 108, 108, 108, 108, 115, 115, 141, 141, 161, 161, 165, 165, 166, 166, 176, 176, 185, 185, 202, 202, 203, 203, 254, 254, 257, 257, 291, 291, 302, 302, 319, 319, 369, 369]}, "(0, 0, ζ)": {"ζ = 0": [0, 0, 0, 17, 29, 54, 55, 67, 72, 72, 76, 77, 79, 79, 88, 90, 96, 96, 100, 100, 102, 122, 124, 126, 145, 145, 163, 165, 165, 172, 173, 174, 180, 180, 238, 252, 266, 273, 273, 274, 279, 280, 292, 295, 295, 298, 385, 388], "ζ = 1/4*": [10, 16, 20, 28, 32, 51, 51, 63, 70, 72, 76, 77, 79, 82, 85, 86, 92, 94, 95, 101, 115, 123, 124, 126, 145, 145, 164, 165, 165, 171, 173, 174, 180, 180, 240, 249, 268, 273, 273, 273, 279, 279, 292, 294, 296, 297, 386, 388], "ζ = 1/2": [15, 15, 38, 38, 41, 41, 55, 55, 66, 66, 76, 76, 79, 79, 89, 89, 91, 91, 97, 97, 122, 122, 125, 125, 145, 145, 165, 165, 167, 167, 173, 173, 180, 180, 244, 244, 271, 271, 273, 273, 279, 279, 293, 293, 297, 297, 387, 387]}}, "density_of_states": {"bin_width_cm-1": 20, "percent_of_modes": [0, 1, 8, 10, 12, 11, 6, 6, 10, 7, 4, 1, 6, 3, 5, 3, 2, 2, 3, 0]}, "mean_frequency_cm-1": 165, "mean_frequency_by_element_cm-1": {"Ba": 87, "Zn": 146, "S": 214}, "debye_temperature_of_the_mean_frequency_K": 317, "widest_gap_cm-1": 0, "zero_point_energy_meV_per_atom": 30.7, "vibrational_free_energy_meV_per_atom": {"50 K": 30, "100 K": 25, "200 K": 4, "298 K": -28, "600 K": -168, "1000 K": -414}, "vibrational_entropy_J_per_K_mol_atoms": {"50 K": 4.7, "100 K": 13.3, "200 K": 26.6, "298 K": 35.6, "600 K": 52.4, "1000 K": 65.0}, "isochoric_heat_capacity_J_per_K_mol_atoms": {"50 K": 8.5, "100 K": 16.1, "200 K": 21.7, "298 K": 23.4, "600 K": 24.5, "1000 K": 24.8}, "isochoric_specific_heat_at_298_K_J_per_g_K": 0.35, "mean_on_site_force_constant_N_per_m": {"Ba": 75, "Zn": 99, "S": 101}, "rms_displacement_along_one_axis_at_298_K_Å": {"Ba": 0.111, "Zn": 0.103, "S": 0.114}, "rms_displacement_along_one_axis_at_0_K_Å": {"Ba": 0.041, "Zn": 0.047, "S": 0.057}, "rms_displacement_by_axis_at_298_K_Å": {"Ba": {"a": 0.139, "b": 0.086, "c": 0.1}, "Zn": {"a": 0.11, "b": 0.1, "c": 0.099}, "S": {"a": 0.136, "b": 0.1, "c": 0.104}}}, "ground_state": {"method": "r²SCAN+rVV10", "program": "dft", "energy_above_hull_meV_per_atom": 27, "magnetic_order": "none"}, "notes_on_the_results": {"notes": ["The zone's boundary is listed only where a wave doubles the cell. The softest mode there has 74% of its kinetic energy on Ba, 13% on S and 12% on Zn, and moves the atoms mostly along a. Ba moves furthest.", "The spectrum has no gap wider than 6 cm⁻¹."]}, "run_times": {"this_property": ["r²SCAN+rVV10 single point (16 atoms, 64 k-points): 20 s on 4 vCPUs (AMD EPYC).", "r²SCAN+rVV10 single point, 64 runs: from 10 s (16 atoms, 64 k-points) to 30 s (32 atoms, 32 k-points) on 16 vCPUs (AMD EPYC), summing to 22 min.", "r²SCAN DFPT permittivity and Born charges with their ground state (16 atoms, 48 k-points, further k-points of its own for the field's response): 26 s on 16 vCPUs (AMD EPYC).", "phonopy, phonon spectrum and thermal properties from given force constants (16 atoms): 4 s on 4 vCPUs (AMD EPYC).", "phonopy, phonon density of states from given force constants (16 atoms): 2 s on 4 vCPUs (AMD EPYC).", "phonopy, phonon dispersion from given force constants (16 atoms): 2 s on 4 vCPUs (AMD EPYC).", "Together these used 6.1 vCPU-hours."]}}